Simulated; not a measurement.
{"formula": "Y2NiGaGe5", "space_group": "Amm2", "property": "plasma frequency and Fermi velocity", "method": {"name": "r²SCAN", "program": "The DFT code and BoltzTraP2 26.3.1", "known_error": "In our tests on 28 metals, its plasma frequencies missed the measured ones by 13% in the median and were mostly too high, most of all in the magnets Fe and FeSn, at 1.7 and 2.6 times the measured."}, "notes": ["BoltzTraP2 interpolated the bands from 546 irreducible k-points. The sums over the Fermi surface are at 300 K, without spin–orbit coupling. The plasma frequency is Drude's, unscreened. All electrons are taken to have one mean free path λ, which isn't calculated. Correlations that make electrons heavier are left out."], "values": {"plasma_frequency_eV": 4.23, "rms_fermi_velocity_1e5_m_per_s": 6.05, "resistivity_times_mean_free_path_1e-16_ohm_m2": 18.4, "lowest_plasma_frequency_eV": 1.91, "highest_plasma_frequency_eV": 5.03, "resistivity_times_mean_free_path_along_best_axis_1e-16_ohm_m2": 12.8, "resistivity_times_mean_free_path_along_worst_axis_1e-16_ohm_m2": 74.0}, "structure": {"cell": {"a": 4.051, "b": 3.946, "c": 21.627}, "sites": [["Y", "2a", 0, 0, 0], ["Y", "2a", 0, 0, 0.3349], ["Ni", "2b", 0.5, 0, 0.5566], ["Ga", "2a", 0, 0, 0.616], ["Ge", "2a", 0, 0, 0.7297], ["Ge", "2b", 0.5, 0, 0.1125], ["Ge", "2b", 0.5, 0, 0.2287], ["Ge", "2b", 0.5, 0, 0.4511], ["Ge", "2b", 0.5, 0, 0.8792]], "relaxed_in": "r²SCAN", "starting_structure": "a calculated one, made by putting other elements into a structure from the Materials Project or the Crystallography Open Database and relaxing it with the learned potential PET-OMat"}, "ground_state": {"method": "r²SCAN", "program": "dft", "energy_above_hull_meV_per_atom": 35, "magnetic_order": "none"}, "notes_on_the_results": {"notes": ["The plasma frequency is 5.03 eV along b, 4.97 along a and 1.91 along c, with a root mean square of 4.23. On their own k-mesh, these sums have 0.36 states per eV and atom at the Fermi level.", "The resistivity times λ is 12.8 × 10⁻¹⁶ Ω m² along b, 13.9 along a and 74.0 along c, with a harmonic mean of 18.4."]}, "run_times": {"this_property": ["r²SCAN single point with band energies (9 atoms, 240 k-points, bands at 96 k-points): 36 s on 4 vCPUs (AMD EPYC).", "r²SCAN single point with band energies, 4 runs (9 atoms, 240 k-points): from 16 s (bands at 239 k-points) to 34 s (bands at 546 k-points) on 16 vCPUs, summing to 1.7 min.", "BoltzTraP2, band interpolation and Boltzmann transport, 3 runs (9 atoms, 5 bands): from 5 s (96 irreducible k-points) to 5 s (546 irreducible k-points) on 4 vCPUs (AMD EPYC), summing to 15 s.", "Together these used 30 vCPU-minutes."]}}